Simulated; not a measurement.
{"formula": "TaMnNi4", "space_group": "F-43m", "property": "magnetic ground state among collinear orders", "method": {"name": "r²SCAN", "program": "dft", "known_error": "On metals of V to Ni other than oxides and halides in our tests, it told rightly whether a magnet has a net moment or is an antiferromagnet in 82 of 96, made strong magnets' net moments 14% too large on average, and gave moments to 13 of 22 that have no magnetic order. Its competing phases and elements may have used any of our builds. Put on one zero, their energies agreed within 0.13 meV per atom in nine of ten, but about one magnetic run in fifty ended in another state."}, "notes": ["The moments are spins alone, and a site's is that within a sphere whose radius is about 0.4 of its atom's shortest bond.", "The values with spin–orbit coupling rest on a further run, with no atom moved and the spins started along c. All the others leave it out.", "Moments that are too large can reverse the polarisation's sign, as they do in iron.", "In our tests r²SCAN made most magnetic metals' net moments too large, a few by over half. A weak moment can be several times too large, and even a large one may not be real."], "caution": "Some of these results are doubtful; see the notes after them.", "structure": {"cell": {"a": 6.622}, "sites": [["Ta", "4a", 0, 0, 0], ["Mn", "4c", 0.25, 0.25, 0.25], ["Ni", "16e", 0.6246, 0.6246, 0.6246]], "relaxed_in": "r²SCAN", "starting_structure": "a calculated one from the Alexandria database"}, "values": {"magnetic_order": "ferromagnetic", "kind_of_order_is_decided_in_this_method": true, "net_moment_μB_per_formula_unit": 4.57, "magnetisation_T": 0.73, "site_moments_μB": {"Ta": -0.21, "Mn": 3.74, "Ni": 0.35}, "spin_polarisation_at_fermi_level_percent": -9, "with_spin_orbit": {"sizes_of_spin_moments_μB": {"Ta": 0.22, "Mn": 3.74, "Ni": 0.34}, "net_spin_moment_μB_per_formula_unit": 4.49}, "without_it_on_the_same_k_points": {"sizes_of_spin_moments_μB": {"Ta": 0.22, "Mn": 3.74, "Ni": 0.34}, "net_spin_moment_μB_per_formula_unit": 4.49}, "list_of_orders": [{"order": "parallel spins", "energy_meV_per_magnetic_atom": 0}, {"order": "spins opposed in 1/4 of the Mn–Mn pairs at 4.68 Å and half at 6.62 Å", "energy_meV_per_magnetic_atom": 84}, {"order": "spins opposed in half of the Mn–Mn pairs at 4.68 Å and all at 6.62 Å", "energy_meV_per_magnetic_atom": 141}, {"order": "spins opposed in 2/3 of the Mn–Mn pairs at 4.68 Å and none at 6.62 Å", "energy_meV_per_magnetic_atom": 203}]}, "ground_state": {"method": "r²SCAN", "program": "dft", "energy_above_hull_meV_per_atom": 61}, "notes_on_the_results": {"notes": ["By their coarse meshes of k-points, the list's energies can be several meV off.", "The polarisation is averaged over about 0.1 eV, and is negative since it favours the minority spin.", "This is the lowest state found from six collinear starts. The list's distances and energies, per Mn, are from rougher runs with fewer k-points, on the structure relaxed from parallel spins. With the two compared states relaxed and with the full k-points, the best other state of short period (spins opposed in half of the pairs at 4.68 Å and all at 6.62 Å) lies 138 meV per Mn higher. An order that turns over less often, as with two layers up and two down, or unevenly, as with one spin in four, lies closer to parallel spins, at +79 meV per Mn with the full k-points, but isn't counted as the best other state. The list leaves out further states, from +209 up."]}}